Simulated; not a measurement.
{"formula": "IrAl", "space_group": "Pm-3m", "property": "a structure, formation energy and energy above competing phases from up to four learned potentials", "method": {"name": "a look by learned potentials, starting from the crystal as relaxed in r²SCAN", "program": "UPET 0.3.1; MACE 0.3.16; ASE 3.30", "run_in": "the learned potential PET-MAD", "as_run": ["Learned potentials relaxed the crystal again, with its symmetry kept, so the structure and all values here come from their relaxations and not from DFT's. They give no moments and no gap. This is PET-MAD's structure."], "in_general": "Up to four learned potentials, and not DFT, relax the crystal, its elements and its likeliest competing phases: PET-MAD 1.6 and PET-OMATPES, which learned r²SCAN, and PET-OMat and MACE-MPA-0, which learned PBE. The first that suits it gives the values. None has dispersion or tells magnetic orders apart. For nine in ten dense, nonmagnetic crystals, volume was within 1% of r²SCAN's, and energy above competing phases within 25 meV per atom. ASE relaxes each structure, and our own scripts compare their energies. A gas is taken as a solid, with a fixed correction to r²SCAN's gas in the potentials that learned that functional."}, "notes": ["potential | learned from | space group | volume (Å³ per atom) | formation energy (eV per atom) | height above the lowest mixture (meV per atom)", "Fixed settings of the potentials' relaxations of a crystal and its competing phases, unless a run says otherwise: BFGS moves the atoms and the cell together, in steps of up to 0.15 Å, until the forces are under 0.003 eV/Å or ten energies in a row lie within 0.04 meV per atom. It stops after 300 steps, or fewer in a cell of over 20 atoms, and has then settled only if its energy moved by under 2 meV per atom in the last fifth of those steps."], "values": {"volume_in_a_learned_potential_at_its_own_relaxed_structure_in_Å³_per_atom": 13.47, "formation_energy_in_a_learned_potential_at_its_own_relaxed_structures_in_eV_per_atom": -1.045, "energy_above_competing_phases_in_a_learned_potential_at_its_own_relaxed_structures_in_meV_per_atom": -146}, "structure": {"cell": {"a": 2.993}, "sites": [["Ir", "1a", 0, 0, 0], ["Al", "1b", 0.5, 0.5, 0.5]], "relaxed_in": "r²SCAN", "starting_structure": "a calculated one from the Open Quantum Materials Database"}, "notes_on_the_results": {"notes": ["Learned potentials relaxed the crystal again, with its symmetry kept, so the structure and all values here come from their relaxations and not from DFT's. They give no moments and no gap. This is PET-MAD's structure.", "Relaxed IrAl: space group Pm-3m, 2 atoms in the primitive cell, 13.47 Å³ per atom, 13.51 g/cm³", "{\"group\": \"Pm-3m\", \"cell\": {\"a\": 2.998}, \"sites\": [[\"Ir\", \"1a\", 0, 0, 0], [\"Al\", \"1b\", 0.5, 0.5, 0.5]]}", "Neighbours: Ir has 8 Al at 2.60 Å and 6 Ir at 3.00 Å. Al has 8 Ir at 2.60 Å and 6 Al at 3.00 Å.", "PET-MAD | r²SCAN | Pm-3m | 13.47 | −1.045 | −146", "PET-OMATPES | r²SCAN | Pm-3m | 13.43 | −1.064 | −135", "PET-OMat | PBE | Pm-3m | 13.69 | −0.954 | −125", "MACE-MPA-0 | PBE | Pm-3m | 13.63 | −0.956 | −122", "Each potential's energies are on its own scale. It relaxed the elements too, and the listed phases that were likeliest to compete: 2 compounds of other formulas. In PET-MAD the energy above these competing phases is −146 meV per atom, which is the height above the mixture.", "In PET-MAD, the lowest mixture is 92% Ir₅Al₆ (from Alexandria, space group Immm) and 8% elemental Ir (space group Fm-3m), by atoms. In PET-OMATPES, PET-OMat and MACE-MPA-0, it is 89% Ir₅Al₆ (from Alexandria, space group Immm) and 11% Ir₇Al (from Alexandria, space group Fm-3m), by atoms.", "Relaxing the crystal took 2 steps in PET-MAD, 2 steps in PET-OMATPES (from PET-MAD's result), 3 steps in PET-OMat and 3 steps in MACE-MPA-0."]}, "run_times": {"this_calculation": ["The learned potentials MACE-MPA-0, PET-MAD, PET-OMat and PET-OMATPES, relaxation in each, 7 runs: from 16 s (1 atom) to 32 s (11 atoms) on 4 vCPUs, summing to 2.8 min."]}}